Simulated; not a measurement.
{"series": "Ti_i in monolayer MoS₂", "what_changes": "the biaxial strain", "about": "These values are gathered from the members' own records, and the series may have further members that aren't given here. A pair of members is compared in the methods that have both. The methods disagree on it if two put it in opposite orders, each by more than any stated margin, and it's otherwise too close to tell if one is within that margin. Signs are counted likewise. A percentage is null where the mean size is within the margin. Agreement between methods doesn't show that they're right.", "quantities": [{"quantity": "the neutral defect's formation energy, with every element from its own phase, in eV", "methods_and_checks": ["Plane-wave DFT, of single defects or pairs in free-standing monolayers, in cells of 72 to 252 sites at Γ, with no spin–orbit coupling. Each charge's lowest shape and spin was searched for, and charged cells are corrected to a lone defect. HSE06, r²SCAN+rVV10 and rev-vdW-DF2 are relaxed on their own lattices. The screened hybrid, whose exact exchange follows the sheet's screening, is a single point on HSE06's structure. X_Y is X on a site of Y, v a vacancy, ad an adatom and i an interstitial. The levels missed their lab check, by about 15% of the gap against 12 that were measured on substrates, and ordered those no better than chance. HSE06's type of doping was right in 24 of 26 cases. No formation energy was checked against a measurement."], "members": [{"member": "-2%", "note": "At the charge 0 the same atoms were 2.3 eV lower as another defect, in HSE06, which isn't counted.", "HSE06": 4.03, "r²SCAN+rVV10": 3.96, "rev-vdW-DF2": 4.07}, {"member": "0%", "note": "At the charge 0 the same atoms were 1.7 eV lower as another defect, in HSE06, which isn't counted.", "HSE06": 3.43, "r²SCAN+rVV10": 3.39, "rev-vdW-DF2": 3.58}, {"member": "+2%", "note": "At the charge 0 the same atoms were 1.1 eV lower as another defect, in HSE06, which isn't counted.", "HSE06": 2.75, "r²SCAN+rVV10": 2.73, "rev-vdW-DF2": 3.0}, {"member": "+4%", "note": "At the charge 0 the same atoms were 0.1 eV lower as another defect, in HSE06, which isn't counted.", "HSE06": 1.44, "r²SCAN+rVV10": 1.64, "rev-vdW-DF2": 1.9}], "agreement": {"margin": 0.1, "all methods": {"on_each_member's_sign": {"agree": 4, "disagree": 0}, "on_each_pair's_order": {"agree": 6, "disagree": 0}}, "r²SCAN+rVV10 against HSE06": {"on_each_member's_sign": {"agree": 4, "disagree": 0}, "on_each_pair's_order": {"agree": 6, "disagree": 0}, "mean_difference": 0.0175, "mean_absolute_difference_as_percent_of_the_mean_size": 2.8, "mean_absolute_difference_in_changes_between_members_as_percent_of_their_mean_size": 9.8}, "rev-vdW-DF2 against HSE06": {"on_each_member's_sign": {"agree": 4, "disagree": 0}, "on_each_pair's_order": {"agree": 6, "disagree": 0}, "mean_difference": 0.225, "mean_absolute_difference_as_percent_of_the_mean_size": 7.7, "mean_absolute_difference_in_changes_between_members_as_percent_of_their_mean_size": 16.1}}}, {"quantity": "the (+1/0) level, in eV above the middle of each method's own gap", "methods_and_checks": ["Plane-wave DFT, of single defects or pairs in free-standing monolayers, in cells of 72 to 252 sites at Γ, with no spin–orbit coupling. Each charge's lowest shape and spin was searched for, and charged cells are corrected to a lone defect. HSE06, r²SCAN+rVV10 and rev-vdW-DF2 are relaxed on their own lattices. The screened hybrid, whose exact exchange follows the sheet's screening, is a single point on HSE06's structure. X_Y is X on a site of Y, v a vacancy, ad an adatom and i an interstitial. The levels missed their lab check, by about 15% of the gap against 12 that were measured on substrates, and ordered those no better than chance. HSE06's type of doping was right in 24 of 26 cases. No formation energy was checked against a measurement."], "members": [{"member": "-2%", "note": "HSE06's gap is 2.50 eV. At the charge +1 the same atoms were 2.5 eV lower as another defect, in HSE06, which isn't counted. At the charge 0 the same atoms were 2.3 eV lower as another defect, in HSE06, which isn't counted.", "HSE06": -0.87, "screened hybrid": -0.83, "r²SCAN+rVV10": -0.77, "rev-vdW-DF2": -0.79}, {"member": "0%", "note": "HSE06's gap is 2.22 eV. At the charge +1 the same atoms were 1.7 eV lower as another defect, in r²SCAN+rVV10's rough search, which isn't counted. At the charge 0 the same atoms were 1.7 eV lower as another defect, in HSE06, which isn't counted.", "HSE06": -0.6, "screened hybrid": -0.57, "r²SCAN+rVV10": -0.54, "rev-vdW-DF2": -0.6}, {"member": "+2%", "note": "HSE06's gap is 1.75 eV. At the charge +1 the same atoms were 1.2 eV lower as another defect, in r²SCAN+rVV10's rough search, which isn't counted. At the charge 0 the same atoms were 1.1 eV lower as another defect, in HSE06, which isn't counted.", "HSE06": -0.46, "screened hybrid": -0.45, "r²SCAN+rVV10": -0.45, "rev-vdW-DF2": -0.49}, {"member": "+4%", "note": "HSE06's gap is 1.29 eV. At the charge 0 the same atoms were 0.1 eV lower as another defect, in HSE06, which isn't counted.", "HSE06": -0.78, "screened hybrid": -0.74, "r²SCAN+rVV10": -0.75, "rev-vdW-DF2": -0.77}], "agreement": {"margin": 0.1, "all methods": {"on_each_member's_sign": {"agree": 4, "disagree": 0}, "on_each_pair's_order": {"agree": 4, "disagree": 0, "too_close_to_tell": 2}}, "screened hybrid against HSE06": {"on_each_member's_sign": {"agree": 4, "disagree": 0}, "on_each_pair's_order": {"agree": 5, "disagree": 0, "too_close_to_tell": 1}, "mean_difference": 0.03, "mean_absolute_difference_as_percent_of_the_mean_size": 4.4, "mean_absolute_difference_in_changes_between_members_as_percent_of_their_mean_size": 7.1}, "r²SCAN+rVV10 against HSE06": {"on_each_member's_sign": {"agree": 4, "disagree": 0}, "on_each_pair's_order": {"agree": 4, "disagree": 0, "too_close_to_tell": 2}, "mean_difference": 0.05, "mean_absolute_difference_as_percent_of_the_mean_size": 7.4, "mean_absolute_difference_in_changes_between_members_as_percent_of_their_mean_size": 21.3}, "rev-vdW-DF2 against HSE06": {"on_each_member's_sign": {"agree": 4, "disagree": 0}, "on_each_pair's_order": {"agree": 5, "disagree": 0, "too_close_to_tell": 1}, "mean_difference": 0.015, "mean_absolute_difference_as_percent_of_the_mean_size": 4.4, "mean_absolute_difference_in_changes_between_members_as_percent_of_their_mean_size": 24.1}}}, {"quantity": "the (0/-1) level, in eV above the middle of each method's own gap", "methods_and_checks": ["Plane-wave DFT, of single defects or pairs in free-standing monolayers, in cells of 72 to 252 sites at Γ, with no spin–orbit coupling. Each charge's lowest shape and spin was searched for, and charged cells are corrected to a lone defect. HSE06, r²SCAN+rVV10 and rev-vdW-DF2 are relaxed on their own lattices. The screened hybrid, whose exact exchange follows the sheet's screening, is a single point on HSE06's structure. X_Y is X on a site of Y, v a vacancy, ad an adatom and i an interstitial. The levels missed their lab check, by about 15% of the gap against 12 that were measured on substrates, and ordered those no better than chance. HSE06's type of doping was right in 24 of 26 cases. No formation energy was checked against a measurement."], "members": [{"member": "-2%", "note": "HSE06's gap is 2.50 eV. At the charge 0 the same atoms were 2.3 eV lower as another defect, in HSE06, which isn't counted.", "HSE06": 0.5, "screened hybrid": 0.52, "r²SCAN+rVV10": 0.49, "rev-vdW-DF2": 0.4}, {"member": "0%", "note": "HSE06's gap is 2.22 eV. At the charge 0 the same atoms were 1.7 eV lower as another defect, in HSE06, which isn't counted.", "HSE06": 0.61, "screened hybrid": 0.61, "r²SCAN+rVV10": 0.55, "rev-vdW-DF2": 0.4}, {"member": "+2%", "note": "HSE06's gap is 1.75 eV. At the charge 0 the same atoms were 1.1 eV lower as another defect, in HSE06, which isn't counted.", "HSE06": 0.6, "screened hybrid": 0.58, "r²SCAN+rVV10": 0.51, "rev-vdW-DF2": 0.35}, {"member": "+4%", "note": "HSE06's gap is 1.29 eV. At the charge 0 the same atoms were 0.1 eV lower as another defect, in HSE06, which isn't counted.", "HSE06": 0.61, "screened hybrid": 0.66, "r²SCAN+rVV10": 0.6, "rev-vdW-DF2": 0.69}], "agreement": {"margin": 0.1, "all methods": {"on_each_member's_sign": {"agree": 4, "disagree": 0}, "on_each_pair's_order": {"agree": 1, "disagree": 0, "too_close_to_tell": 5}}, "screened hybrid against HSE06": {"on_each_member's_sign": {"agree": 4, "disagree": 0}, "on_each_pair's_order": {"agree": 1, "disagree": 0, "too_close_to_tell": 5}, "mean_difference": 0.0125, "mean_absolute_difference_as_percent_of_the_mean_size": 3.9, "mean_absolute_difference_in_changes_between_members_as_percent_of_their_mean_size": null}, "r²SCAN+rVV10 against HSE06": {"on_each_member's_sign": {"agree": 4, "disagree": 0}, "on_each_pair's_order": {"agree": 1, "disagree": 0, "too_close_to_tell": 5}, "mean_difference": -0.0425, "mean_absolute_difference_as_percent_of_the_mean_size": 7.3, "mean_absolute_difference_in_changes_between_members_as_percent_of_their_mean_size": null}, "rev-vdW-DF2 against HSE06": {"on_each_member's_sign": {"agree": 4, "disagree": 0}, "on_each_pair's_order": {"agree": 1, "disagree": 0, "too_close_to_tell": 5}, "mean_difference": -0.12, "mean_absolute_difference_as_percent_of_the_mean_size": 27.6, "mean_absolute_difference_in_changes_between_members_as_percent_of_their_mean_size": null}}}]}